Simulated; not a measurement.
{"material": "amorphous Ge₃₉Sb₁₉Te₂₂Se₂₀", "nominal_atomic_percent": {"Ge": 39.0, "Sb": 19.0, "Se": 20.0, "Te": 22.0}, "how_its_cells_were_made": "A learned potential (a NEP) cooled 6 melts of about 100 atoms (starting temperature 1200 K) at 0.7 K/ps, under 0.3 GPa, and another, PET-MAD, annealed them. VASP, in r²SCAN+rVV10 without spin, then relaxed each glass's atoms and volume at 0 K. The melts were cooled under a load, which was chosen to bring six trial glasses near their measured densities. So fast a quench leaves more disorder than a real glass has, and the composition may really crystallise or unmix.", "cell": "Number 6 of 6. One cell's values scatter about the glass's.", "atoms_in_the_cell": {"Ge": 41, "Sb": 20, "Se": 21, "Te": 23}, "structure": {"method": "A learned potential's quench, last relaxed in r²SCAN+rVV10 by our DFT code.", "cubic_cell_side_angstrom": 14.626, "positions_angstrom": {"Ge": [[9.19, 3.65, 10.54], [0.16, 9.27, 8.23], [4.87, 4.65, 3.72], [0.33, 8.49, 12.31], [9.77, 1.95, 12.27], [9.35, 14.17, 11.84], [8.44, 7.19, 12.14], [2.99, 1.13, 4.82], [4.4, 8.82, 12.97], [12.49, 11.45, 1.24], [11.89, 6.59, 7.16], [10.42, 13.74, 9.59], [11.55, 6.45, 2.71], [6.38, 6.52, 10.79], [3.6, 1.63, 11.42], [2.36, 0.0, 8.95], [9.06, 4.33, 3.9], [14.0, 13.44, 4.42], [11.12, 0.69, 7.79], [13.6, 1.15, 7.23], [8.84, 4.48, 1.4], [7.53, 13.72, 6.99], [10.39, 13.19, 1.26], [2.95, 13.73, 6.6], [9.53, 2.36, 0.16], [4.15, 9.05, 8.73], [0.88, 2.28, 5.89], [8.08, 7.8, 14.54], [6.12, 9.31, 0.11], [6.65, 1.8, 4.15], [1.06, 5.96, 5.64], [1.95, 6.95, 11.09], [0.48, 4.84, 3.6], [9.8, 9.12, 1.27], [6.32, 13.83, 1.56], [4.4, 10.43, 6.64], [1.29, 12.0, 2.01], [4.23, 6.59, 12.0], [13.7, 0.1, 11.85], [13.0, 3.34, 13.66], [2.21, 3.35, 12.59]], "Sb": [[4.17, 4.69, 13.85], [10.53, 13.51, 5.9], [3.95, 11.68, 2.36], [9.56, 9.52, 11.44], [6.93, 11.75, 14.12], [6.59, 7.96, 8.54], [9.95, 3.15, 7.92], [5.47, 6.74, 6.01], [14.12, 7.06, 2.43], [9.61, 10.23, 6.99], [3.97, 12.28, 14.13], [4.03, 10.61, 10.91], [12.28, 11.35, 7.02], [2.55, 6.35, 0.92], [6.74, 13.73, 11.24], [2.16, 7.34, 8.49], [4.66, 8.91, 2.4], [6.25, 9.34, 4.87], [4.23, 0.41, 0.34], [9.81, 8.14, 8.9]], "Se": [[2.31, 11.45, 6.0], [3.91, 1.85, 9.07], [8.33, 0.32, 0.57], [11.96, 9.28, 0.24], [13.81, 7.45, 5.87], [12.06, 2.06, 11.48], [1.58, 4.23, 7.18], [6.14, 14.14, 3.99], [11.35, 4.77, 4.34], [8.99, 2.0, 4.48], [6.1, 2.99, 2.18], [12.01, 0.01, 4.09], [10.16, 5.54, 11.68], [7.14, 10.55, 11.46], [7.04, 6.03, 1.12], [13.94, 2.88, 4.17], [14.56, 13.48, 6.72], [8.69, 12.11, 8.6], [10.76, 5.74, 0.58], [8.83, 11.22, 1.91], [10.17, 8.24, 3.46]], "Te": [[11.92, 1.82, 1.0], [0.66, 4.68, 11.04], [5.87, 1.46, 12.84], [12.39, 12.05, 9.75], [5.11, 2.95, 5.91], [10.7, 12.47, 13.26], [0.0, 12.01, 14.36], [12.56, 4.12, 8.0], [0.15, 1.35, 9.58], [6.62, 4.03, 10.18], [5.17, 12.68, 7.89], [0.55, 1.69, 13.82], [14.53, 5.78, 14.55], [12.84, 7.81, 9.55], [1.15, 10.6, 10.72], [2.58, 3.63, 2.6], [1.04, 14.54, 2.78], [2.14, 9.01, 14.29], [14.03, 10.89, 3.6], [7.49, 0.84, 9.06], [2.66, 7.82, 4.9], [8.21, 5.82, 5.85], [2.62, 13.83, 11.47]]}}, "density": {"method": "The volume that VASP's r²SCAN+rVV10 gave after the learned potential's quench.", "known_error": "It was about 4% under the measured density in 32 chalcogenide glasses and films.", "g_per_cm3": 5.31}, "thermal_conductivity": {"method": "Calculated by the harmonic theory of Allen and Feldman, in r²SCAN+rVV10 without spin, by our plane-wave PAW DFT code. That relaxed the cell's atoms again at its volume, to 0.003 eV/Å, and found its force constants by perturbation theory, at 300 eV and Γ. They were interpolated to 4×4×4 wavevectors. The long-ranged forces of the Born charges are left out in this cell, where the filled and empty levels at that k-point, which may be a defect's, lie within 0.5 eV, and the levels there are smeared by 0.05 eV. A mode's diffusivity sums its couplings to the others by the heat flux, and we gave that sum's delta function a Gaussian's standard deviation of 0.35 meV, which is four spacings of the lower half of the modes. The modes have Bose–Einstein statistics, and the structure is frozen at every temperature. Anharmonicity, the long free paths of sound waves, any electrons' heat and a film's interfaces are left out.", "known_error": "It usually reads low, and it failed its check on changes. For about 35 chalcogenide glasses and films at room temperature, it gave a median of about 0.75 of the measured value, and 0.6 to 1.15 for eight in ten. Most bulk selenides read about 0.7, as did Ge₂Sb₂Te₅, the best-measured film, while one laboratory's films and two Te-rich glasses mostly read high. It followed the changes among bulk Ge–Ga–Se glasses, but among like tellurides it did worse than assuming none. Other temperatures are unchecked, and many such glasses soften or crystallise below 600 K.", "at_300_k_w_per_m_k": 0.161, "along_x_y_and_z_at_300_k_w_per_m_k": [0.167, 0.169, 0.148], "by_temperature_w_per_m_k": {"100 K": 0.149, "150 K": 0.156, "200 K": 0.159, "250 K": 0.16, "300 K": 0.161, "400 K": 0.162, "500 K": 0.162, "600 K": 0.163}}, "run_times": ["r²SCAN+rVV10 relaxation, perturbation theory and Allen–Feldman sums in our DFT code (105 atoms): 1,364 s on 16 vCPUs (AMD EPYC)."]}